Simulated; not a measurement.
{"formula": "Sr3PtGa3Ge2", "space_group": "P-62m", "property": "relaxed structure and formation energy", "method": {"name": "r²SCAN", "program": "dft", "known_error": "On alloys and other crystals with few anions or none in our tests, it missed measured formation enthalpies by 0.05 eV per atom and volumes by 1.5% on average. Its competing phases and elements may have used any of our builds. Put on one zero, their energies agreed within 0.13 meV per atom in nine of ten, but about one magnetic run in fifty ended in another state."}, "notes": ["A learned potential took the relaxation's first steps, and DFT finished it. No distortion of lower symmetry was looked for, except any that an order of spins or orbitals brings, so the crystal may be unstable against one.", "The values with spin–orbit coupling rest on a further run, with no atom moved. All the others leave it out.", "The hull is built from a list of measured and predicted phases of these elements, in the same method. Most of those were relaxed by a learned potential and then loosely by DFT, which in a few left the potential's cell as it was.", "In our tests the cohesive energies of 22 transition metals missed by 0.4 eV per atom on average, and a compound carries its elements' errors in proportion.", "The states at the Fermi level are averaged over about 0.1 eV.", "The formation energy is relative to fcc Sr (ferromagnetic in r²SCAN, unlike the real metal; the moments lower that metal by about 8 meV per Sr atom), fcc Pt, α-Ga and diamond Ge.", "Our list of phases has no other structure of this formula, so none was compared."], "structure": {"cell": {"a": 7.254, "c": 4.503}, "sites": [["Sr", "3f", 0.4219, 0, 0], ["Pt", "1a", 0, 0, 0], ["Ga", "3g", 0.7754, 0, 0.5], ["Ge", "2d", "1/3", "2/3", 0.5]], "relaxed_in": "r²SCAN", "before_relaxation": {"source": "a calculated one from the Alexandria database", "space_group": "P-62m", "cell": {"a": 7.301, "c": 4.557}, "sites": [["Sr", "3f", 0.4213, 0, 0], ["Pt", "1a", 0, 0, 0], ["Ga", "3g", 0.7747, 0, 0.5], ["Ge", "2d", "1/3", "2/3", 0.5]]}}, "values": {"formation_energy_eV_per_atom": -0.636, "energy_above_hull_meV_per_atom": 127, "cohesive_energy_eV_per_atom": 3.67, "band_gap_eV": 0.0, "states_at_fermi_level_per_eV_per_atom": 0.36, "unenhanced_sommerfeld_coefficient_mJ_per_K2_per_mol_of_atoms": 0.84, "density_g_per_cm3": 6.57, "volume_Å3_per_atom": 22.8, "magnetic_order": "none", "formation_energy_with_spin_orbit_eV_per_atom": -0.631, "band_gap_with_spin_orbit_eV": 0.0, "states_at_fermi_level_with_spin_orbit_per_eV_per_atom": 0.35, "dimensions_of_bonding": 3, "is_polar": false, "nearest_neighbours_Å": {"Pt–Ga": 2.78, "Ga–Ge": 2.89, "Sr–Pt": 3.06}, "neighbours": {"Sr": "1 Pt at 3.06 Å, 4 Ge at 3.13 Å, 6 Ga (2 at 3.41 and 4 at 3.48 Å) and 4 Sr at 3.76 Å", "Pt": "6 Ga at 2.78 Å and 3 Sr at 3.06 Å", "Ga": "2 Pt at 2.78 Å, 2 Ga at 2.82 Å, 2 Ge at 2.89 Å and 6 Sr (2 at 3.41 and 4 at 3.48 Å)", "Ge": "3 Ga at 2.89 Å and 6 Sr at 3.13 Å"}, "lowest_mixture_of_other_formulas": [{"formula": "Sr2Ga3Ge", "space_group": "Fmmm", "share_of_atoms": 0.667, "formation_energy_eV_per_atom": -0.647, "structure_is_from": "OQMD"}, {"formula": "SrPtGe", "space_group": "P2_13", "share_of_atoms": 0.333, "formation_energy_eV_per_atom": -0.996, "structure_is_from": "the Materials Project"}], "energy_above_that_mixture_meV_per_atom": 127}, "notes_on_the_results": {"notes": ["No lower state came from starting with parallel or opposed spins."]}, "run_times": {"relaxation_and_ground_state": ["The learned potential PET-MAD, first guess at the structure, which DFT may not use (9 atoms): 10 s on 4 vCPUs (AMD EPYC).", "r²SCAN single point, 9 runs: from 11 s (9 atoms, 200 k-points, light settings) to 55 s (18 atoms, 100 k-points, spin-polarised, light settings) on 4 vCPUs (Intel Xeon), summing to 4.1 min.", "r²SCAN single point, 2 runs (18 atoms, 144 k-points, spin-polarised, light settings): 26 to 53 s each on 16 vCPUs (Intel Xeon).", "r²SCAN relaxation (9 atoms, 225 k-points, 5 steps): 14 s on 4 vCPUs (AMD EPYC).", "r²SCAN single point with band energies (9 atoms, 324 k-points, bands at 116 k-points): 26 s on 16 vCPUs (Intel Xeon).", "r²SCAN single point with density of states (9 atoms, 112 k-points, 896-point k-mesh for the density of states): 33 s on 4 vCPUs (Intel Xeon).", "r²SCAN+SOC single point with density of states (9 atoms, 112 k-points, 896-point k-mesh for the density of states): 15 s on 16 vCPUs (AMD EPYC).", "Together these used 52 vCPU-minutes."]}}